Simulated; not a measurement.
{"series": "The coherent twin boundary on (1 1 1) in zinc-blende AlAs, by normal strain", "what_changes": "the normal strain", "about": "These values are gathered from the members' own records, and the series may have further members that aren't given here. A pair of members is compared in the methods that have both. The methods disagree on it if two put it in opposite orders, each by more than any stated margin, and it's otherwise too close to tell if one is within that margin. Signs are counted likewise. A percentage is null where the mean size is within the margin. Agreement between methods doesn't show that they're right.", "quantities": [{"quantity": "the fault's energy, in mJ/m²", "methods_and_checks": [{"for": ["−3% of normal strain", "+3% of normal strain"], "about": "r²SCAN relaxed a member in the DFT code, with plane waves and PAW, and any other functional is a single point on that structure, scaled to its own volume but for HSE06 and TASK. The strain lies along the normal, with the plane's lattice held. Every functional's energy is at r²SCAN's constant normal stress, and counts the work done against that, which is most of the strain's effect, so their agreement on it says little. Against measured intrinsic, I2 and single Shockley faults in 20 semiconductors, the median error was 10% (6 mJ/m²) in r²SCAN, 11% in HSE06, 18% in PBEsol and 29% in LDA. r²SCAN missed by a factor of 1.7 to 4.6 in ZnO, where it was low, and in GaN, InN, BeO, ZnS and ZnSe, where it was high. Other stackings' energies weren't checked. The effect of strain or of carriers hasn't been checked against measurements."}, {"for": ["none"], "about": "r²SCAN relaxed a member in the DFT code, with plane waves and PAW, and any other functional is a single point on that structure, scaled to its own volume but for HSE06 and TASK. Against measured intrinsic, I2 and single Shockley faults in 20 semiconductors, the median error was 10% (6 mJ/m²) in r²SCAN, 11% in HSE06, 18% in PBEsol and 29% in LDA. r²SCAN missed by a factor of 1.7 to 4.6 in ZnO, where it was low, and in GaN, InN, BeO, ZnS and ZnSe, where it was high. Other stackings' energies weren't checked."}], "members": [{"member": "−3% of normal strain", "r2SCAN": 18.2, "HSE06": 15.3, "PBEsol": 11.9, "LDA": 12.5}, {"member": "none", "r2SCAN": 12.0, "HSE06": 10.3, "PBEsol": 7.1, "LDA": 7.6}, {"member": "+3% of normal strain", "r2SCAN": 7.6, "HSE06": 6.8, "PBEsol": 4.1, "LDA": 4.4}], "agreement": {"margin": 2.0, "all methods": {"on_each_member's_sign": {"agree": 3, "disagree": 0}, "on_each_pair's_order": {"agree": 3, "disagree": 0}}, "HSE06 against r2SCAN": {"on_each_member's_sign": {"agree": 3, "disagree": 0}, "on_each_pair's_order": {"agree": 3, "disagree": 0}, "mean_difference": -1.8, "mean_absolute_difference_as_percent_of_the_mean_size": 14.3, "mean_absolute_difference_in_changes_between_members_as_percent_of_their_mean_size": 19.8}, "PBEsol against r2SCAN": {"on_each_member's_sign": {"agree": 3, "disagree": 0}, "on_each_pair's_order": {"agree": 3, "disagree": 0}, "mean_difference": -4.9, "mean_absolute_difference_as_percent_of_the_mean_size": 38.9, "mean_absolute_difference_in_changes_between_members_as_percent_of_their_mean_size": 26.4}, "LDA against r2SCAN": {"on_each_member's_sign": {"agree": 3, "disagree": 0}, "on_each_pair's_order": {"agree": 3, "disagree": 0}, "mean_difference": -4.43, "mean_absolute_difference_as_percent_of_the_mean_size": 35.2, "mean_absolute_difference_in_changes_between_members_as_percent_of_their_mean_size": 23.6}}}, {"quantity": "the narrowing of the gap in the repeated cell, in eV", "methods_and_checks": [{"for": ["−3% of normal strain", "+3% of normal strain"], "about": "Repeating the fault confines an edge that it doesn't bind, which lessens a narrowing or makes it negative. A lone fault has no such part. r²SCAN relaxed a member in the DFT code, with plane waves and PAW, and any other functional is a single point on that structure, scaled to its own volume but for HSE06 and TASK. Against 12 measured falls of an exciton's energy at stacking faults, HSE06's narrowing had a median error of 23% (0.03 eV). It was within 15% for six of seven faults in 4H-SiC and 78% too large for the (4,1) fault, and 31 to 52% too small in GaN, ZnO and GaAs. Other boundaries' levels weren't checked. Cells half as long again moved five narrowings by 0.02 eV (14%) on average, and more than doubled 3C-SiC's, which is polar. The effect of strain or of carriers hasn't been checked against measurements."}, {"for": ["none"], "about": "Repeating the fault confines an edge that it doesn't bind, which lessens a narrowing or makes it negative. A lone fault has no such part. r²SCAN relaxed a member in the DFT code, with plane waves and PAW, and any other functional is a single point on that structure, scaled to its own volume but for HSE06 and TASK. Against 12 measured falls of an exciton's energy at stacking faults, HSE06's narrowing had a median error of 23% (0.03 eV). It was within 15% for six of seven faults in 4H-SiC and 78% too large for the (4,1) fault, and 31 to 52% too small in GaN, ZnO and GaAs. Other boundaries' levels weren't checked. Cells half as long again moved five narrowings by 0.02 eV (14%) on average, and more than doubled 3C-SiC's, which is polar."}], "members": [{"member": "−3% of normal strain", "HSE06": -0.049, "r2SCAN": -0.048, "TASK": -0.052}, {"member": "none", "HSE06": -0.038, "r2SCAN": -0.037, "TASK": -0.042}, {"member": "+3% of normal strain", "HSE06": -0.042, "r2SCAN": -0.042, "TASK": -0.05}], "agreement": {"margin": 0.01, "all methods": {"on_each_member's_sign": {"agree": 3, "disagree": 0}, "on_each_pair's_order": {"agree": 0, "disagree": 0, "too_close_to_tell": 3}}, "r2SCAN against HSE06": {"on_each_member's_sign": {"agree": 3, "disagree": 0}, "on_each_pair's_order": {"agree": 1, "disagree": 0, "too_close_to_tell": 2}, "mean_difference": 0.000667, "mean_absolute_difference_as_percent_of_the_mean_size": 1.6, "mean_absolute_difference_in_changes_between_members_as_percent_of_their_mean_size": null}, "TASK against HSE06": {"on_each_member's_sign": {"agree": 3, "disagree": 0}, "on_each_pair's_order": {"agree": 0, "disagree": 0, "too_close_to_tell": 3}, "mean_difference": -0.005, "mean_absolute_difference_as_percent_of_the_mean_size": 11.6, "mean_absolute_difference_in_changes_between_members_as_percent_of_their_mean_size": null}}}]}